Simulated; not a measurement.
{"series": "Sb in place of the Si on the dangling bonds in a stack of SiO₂ on Si(001)", "what_changes": "the site", "about": "These values are gathered from the members' own records, and the series may have further members that aren't given here. A pair of members is compared in the methods that have both. The methods disagree on it if two put it in opposite orders, each by more than any stated margin, and it's otherwise too close to tell if one is within that margin. Signs are counted likewise. A percentage is null where the mean size is within the margin. Agreement between methods doesn't show that they're right.", "quantities": [{"quantity": "the energy that passivation takes up, in eV, with atoms exchanged with their elements and the Fermi level at mid-gap in Si", "methods_and_checks": ["Plane-wave PAW DFT, with waves that fade out about a cutoff of 510 eV and end at 561, the one k-point (¼, ¼, ¼) and 0.01 eV of Gaussian smearing. The meta-GGA r²SCAN and the screened hybrid HSE06 each relaxed all the atoms, at a fixed lattice. The learned potential PET-MAD proposed the forms. Each defect is in its lowest held charge, and a group such as OH is whole unless a note says otherwise. A layer's band edges are calculated apart, in the same functional on a k-mesh, and lined up by the potential at its inner atoms. They are the bulk material's, and lack a thin layer's confinement, though a monolayer's are those of the lone sheet. A crystal's have r²SCAN's shift from spin–orbit coupling, which nothing else has, and a glass's lie in the tails of its bands. Against 10 measured activation energies of H₂'s reaction with dangling bonds and of the H's loss, with zero-point terms, HSE06 was 0.35 eV off on average (16% of their size). That missed our marks, but beat predicting no change between like cases. The others' mean misses were: HISS 0.36 eV (17%), r²SCAN 0.39 eV (18%). At the Si and Ge of a channel, its barriers counted from H₂ in the gas were on average 0.33 eV too low (21%), and its energies to free an H atom 0.48 eV too high (18%). Some of the measured barriers count from H₂ dissolved in the oxide, which could move that first error by 0.1 eV (6%) either way. Those are all in Si, SiGe, SiC or SiO₂, and no other material's, passivant's or step's energy was checked. r²SCAN's anharmonic X–H stretches were on average 2.6% from 12 measured ones, some of them on free surfaces. That failed our check, as it did no better between like cases than predicting no change. Against 10 measured levels of dangling bonds at Si and SiC under SiO₂, HSE06 was 0.58 eV off on average (28% of the gap). That failed our check, as it did no better between like cases than predicting no change. On Si its +1/0 levels were on average 0.31 eV too low (28%), and its 0/−1 levels 0.13 eV too high (12%). On SiC those of a C adatom over a second-layer C, which may not be the measured centre, were 2.01 eV too high (62%). Against 46 measured levels of main-group defects in bulk crystals, placed in the middle of such stacks' channels, HSE06 gave a value for 43, and was 0.13 eV off on average (7% of the gap). That missed our marks, but beat predicting no change between like cases. Against 24 measured levels of transition metals placed likewise, HSE06 was 0.18 eV off on average (13% of the gap). That passed our check. Against 9 measured levels in insulators, which are less surely assigned, HSE06 gave a value for 7, and was 0.54 eV off on average (8% of the insulator's calculated gap), mostly too low. That missed our marks, but beat predicting no change between like cases. Against 36 measured valence offsets at insulators, HSE06 was 0.73 eV off on average (36% of their size), mostly too low. That missed our marks, but beat predicting no change between like cases. HSE06's isotropic hyperfine couplings were a median of 22% from 9 measured ones. That missed our marks, but beat predicting no change between like cases. For SiO₂ on Si(001), the HSE06 barrier for holes from Si into amorphous SiO₂, as a mean over its interfaces, is 0.74 eV (17%) under the median of 4 laboratories' measurements. For SiO₂ on Si(001), the HSE06 barrier for electrons from the valence edge of Si into amorphous SiO₂, as a mean over its interfaces, is 0.49 eV (12%) under the median of 2 laboratories' measurements."], "members": [{"member": "a dangling bond on Si, backed by three O, at H139, 3.1 Å into the amorphous SiO₂ from interface 1, Si(001) under SiO₂", "HSE06": 1.33, "HISS": 1.5, "r²SCAN": 1.33}, {"member": "a dangling bond on Si, backed by three Si (a model of the Pb1 centre), at H136, 0.7 Å into the Si from interface 2, Si(001) under SiO₂", "HSE06": -1.05, "HISS": -1.11, "r²SCAN": -1.03}], "agreement": {"margin": 0.05, "all methods": {"on_each_member's_sign": {"agree": 2, "disagree": 0}, "on_each_pair's_order": {"agree": 1, "disagree": 0}}, "HISS against HSE06": {"on_each_member's_sign": {"agree": 2, "disagree": 0}, "on_each_pair's_order": {"agree": 1, "disagree": 0}, "mean_difference": 0.055, "mean_absolute_difference_as_percent_of_the_mean_size": 9.7, "mean_absolute_difference_in_changes_between_members_as_percent_of_their_mean_size": 9.7}, "r²SCAN against HSE06": {"on_each_member's_sign": {"agree": 2, "disagree": 0}, "on_each_pair's_order": {"agree": 1, "disagree": 0}, "mean_difference": 0.01, "mean_absolute_difference_as_percent_of_the_mean_size": 0.8, "mean_absolute_difference_in_changes_between_members_as_percent_of_their_mean_size": 0.8}}}]}